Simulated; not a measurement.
{"formula": "C3H8N2O6Zn", "space_group": "P2_12_12_1", "property": "electric field gradients and quadrupole couplings", "method": {"name": "r²SCAN+rVV10", "program": "dft", "known_error": "In our tests on 74 crystals, 83 quadrupole couplings of various elements lay typically 10% from the measured ones, and within 25% four times in five, though small ones can be far off."}, "notes": ["The gradients are for atoms at rest. Vzz is the tensor's principal value of largest size. A coupling is the size of eQVzz/h, for the isotope's tabulated quadrupole moment Q (Stone, IAEA, INDC(NDS)-0833, 2021). A site's number counts its element's sites in the structure's order.", "Our tests had no ²H, and no ¹⁴N in a molecule. Where water or a CH₃, NH₃ or NH₄ group turns, a measured coupling is an average, and can be far smaller.", "The remaining notes are on the crystal's structure and ground state.", "The gap in r²SCAN+rVV10 is typically 20 to 30% too narrow, by our tests."], "caution": "Some of these results are doubtful; see the notes after them.", "values": {"sites": {"N1": {"Vzz_1e21_V_per_m2": -11.2, "asymmetry": 0.94, "Vzz_axis": "at 60° to the line to its nearest atom, an H", "isotope": "14N", "quadrupole_coupling_size_MHz": 5.55, "highest_NQR_line_MHz": 5.48}, "N2": {"Vzz_1e21_V_per_m2": 6.22, "asymmetry": 0.06, "Vzz_axis": "towards a neighbouring N", "isotope": "14N", "quadrupole_coupling_size_MHz": 3.07, "highest_NQR_line_MHz": 2.35}, "H1": {"Vzz_1e21_V_per_m2": 2.52, "asymmetry": 0.04, "isotope": "2H", "quadrupole_coupling_size_MHz": 0.174, "highest_NQR_line_MHz": 0.132}, "H2": {"Vzz_1e21_V_per_m2": 2.5, "asymmetry": 0.04, "isotope": "2H", "quadrupole_coupling_size_MHz": 0.173, "highest_NQR_line_MHz": 0.131}, "H3": {"Vzz_1e21_V_per_m2": 2.51, "asymmetry": 0.03, "isotope": "2H", "quadrupole_coupling_size_MHz": 0.173, "highest_NQR_line_MHz": 0.131}, "H4": {"Vzz_1e21_V_per_m2": 2.38, "asymmetry": 0.06, "isotope": "2H", "quadrupole_coupling_size_MHz": 0.165, "highest_NQR_line_MHz": 0.126}, "H5": {"Vzz_1e21_V_per_m2": 3.44, "asymmetry": 0.15, "isotope": "2H", "quadrupole_coupling_size_MHz": 0.237, "highest_NQR_line_MHz": 0.187}, "H6": {"Vzz_1e21_V_per_m2": 2.5, "asymmetry": 0.04, "isotope": "2H", "quadrupole_coupling_size_MHz": 0.172, "highest_NQR_line_MHz": 0.131}, "H7": {"Vzz_1e21_V_per_m2": 3.25, "asymmetry": 0.16, "isotope": "2H", "quadrupole_coupling_size_MHz": 0.225, "highest_NQR_line_MHz": 0.178}, "H8": {"Vzz_1e21_V_per_m2": 2.51, "asymmetry": 0.05, "isotope": "2H", "quadrupole_coupling_size_MHz": 0.173, "highest_NQR_line_MHz": 0.132}, "Zn": {"Vzz_1e21_V_per_m2": 1.72, "asymmetry": 0.14, "isotope": "67Zn", "quadrupole_coupling_size_MHz": 5.08, "highest_NQR_line_MHz": 1.52}, "C1": {"Vzz_1e21_V_per_m2": 4.09, "asymmetry": 0.38}, "C2": {"Vzz_1e21_V_per_m2": 4.39, "asymmetry": 0.5}, "C3": {"Vzz_1e21_V_per_m2": 4.41, "asymmetry": 0.5}, "O1": {"Vzz_1e21_V_per_m2": -11.2, "asymmetry": 0.56, "isotope": "17O", "quadrupole_coupling_size_MHz": 6.96, "highest_NQR_line_MHz": 1.98}, "O2": {"Vzz_1e21_V_per_m2": -11.4, "asymmetry": 0.54, "isotope": "17O", "quadrupole_coupling_size_MHz": 7.04, "highest_NQR_line_MHz": 2.01}, "O3": {"Vzz_1e21_V_per_m2": -11.7, "asymmetry": 0.59, "isotope": "17O", "quadrupole_coupling_size_MHz": 7.27, "highest_NQR_line_MHz": 2.06}, "O4": {"Vzz_1e21_V_per_m2": -10.7, "asymmetry": 0.69, "isotope": "17O", "quadrupole_coupling_size_MHz": 6.63, "highest_NQR_line_MHz": 1.85}, "O5": {"Vzz_1e21_V_per_m2": -11.6, "asymmetry": 0.63, "isotope": "17O", "quadrupole_coupling_size_MHz": 7.2, "highest_NQR_line_MHz": 2.03}, "O6": {"Vzz_1e21_V_per_m2": -10.8, "asymmetry": 0.69, "isotope": "17O", "quadrupole_coupling_size_MHz": 6.67, "highest_NQR_line_MHz": 1.86}}}, "structure": {"cell": {"a": 7.208, "b": 7.928, "c": 13.786}, "sites": [["N", "4a", 0.1865, 0.213, 0.0396], ["N", "4a", 0.2323, 0.6845, 0.4639], ["H", "4a", 0.0031, 0.3273, 0.4908], ["H", "4a", 0.0086, 0.9885, 0.7179], ["H", "4a", 0.0238, 0.9233, 0.3062], ["H", "4a", 0.0877, 0.6894, 0.4612], ["H", "4a", 0.2324, 0.2651, 0.1028], ["H", "4a", 0.212, 0.2795, 0.8976], ["H", "4a", 0.2447, 0.0956, 0.0365], ["H", "4a", 0.225, 0.4377, 0.9796], ["Zn", "4a", 0.2394, 0.2828, 0.6642], ["C", "4a", 0.0001, 0.9807, 0.2341], ["C", "4a", 0.0097, 0.0581, 0.7869], ["C", "4a", 0.0102, 0.6916, 0.9942], ["O", "4a", 0.0733, 0.4959, 0.6415], ["O", "4a", 0.0824, 0.1282, 0.5736], ["O", "4a", 0.0854, 0.9217, 0.1627], ["O", "4a", 0.0945, 0.1973, 0.7889], ["O", "4a", 0.1109, 0.6022, 0.2719], ["O", "4a", 0.1194, 0.6071, 0.0468]], "relaxed_in": "r²SCAN+rVV10", "starting_structure": "a measured one from the Crystallography Open Database"}, "ground_state": {"method": "r²SCAN+rVV10", "program": "dft", "energy_above_hull_meV_per_atom": 173, "magnetic_order": "none"}, "notes_on_the_results": {"notes": ["By Löwdin's projections, N1's p orbital along the axis of Vzz holds 1.74 electrons, and the two across it 1.16 each on average; N2's p orbital along the axis of Vzz holds 1.12 electrons, and the two across it 1.43 each on average. These counts move charge from anions to cations, so they compare only between sites with like neighbours, and to about 0.03 electron. In our tests such counts followed large changes of a gradient, but not always those of about 10%.", "Where the asymmetry is near 1, Vzz's sign and axis say little."]}, "run_times": {"this_property": ["r²SCAN+rVV10 single point with electric field gradients (80 atoms, 48 k-points): 48 s on 16 vCPUs (AMD EPYC).", "r²SCAN+rVV10 single point (80 atoms, 48 k-points): 61 s on 16 vCPUs (AMD EPYC).", "Together these used 29 vCPU-minutes."]}}